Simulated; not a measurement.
{"fragment": "HCOO", "formula": "CHO2", "covered_by": "PhEt*, 2 in the cell, or 1.3 a nm²", "abbreviations": {"PhEt": "ethylbenzene, C8H10"}, "face": "Ru(0001)", "about": "Part of a network of reactions for the thermal atomic layer deposition of Ru on itself. The slab was cut from the crystal at rev-vdW-DF2's lattice (a = 2.711, c = 4.276 Å), and is 6.4 Å thick, with its lowest 50% of atoms held. In rev-vdW-DF2's tests of this slab with Cl, CO and an adatom, a finer k-mesh than the energies' moved an energy of adsorption by up to 0.01 eV (0.5%), a wider cell (where the site was the same) by 0.01 eV (0.6%), and more held layers by 0.07 eV (3.3%), where the percentages are of those energies' mean size.", "method": "Plane-wave PAW DFT in our DFT code. rev-vdW-DF2 made the structures and vibrations, from starts that learned potentials proposed, and r²SCAN+rVV10, optB88-vdW and RPBE are single points on those structures. optB88-vdW is close kin to rev-vdW-DF2, so their agreement shows little. RPBE has no dispersion, so it binds large fragments too weakly, to the slab and to each other. A star marks what is adsorbed. Energies are electronic, with no zero-point energy unless they say so. PET-MAD ran with D3 dispersion. The slab is Ru100, with its lowest 50 atoms held, in a cell of 1.59 nm² by 25 Å, with a dipole correction. Its k-mesh is 2×2 shifted for structures and 3×3 shifted for energies, which are extrapolated from a Gaussian smearing of 0.2 eV. Each energy had a search for lower electronic states. rev-vdW-DF2's also tested for a magnet, and the other methods have spin only where it found one. In a bond or a structure the slab's atoms are marked (s) and the layer's (l), and z is from the slab's highest atom under the layer alone. Atoms count as bonded within 1.22 times the sum of their covalent radii plus 0.1 Å, and hollows of different stacking aren't told apart. Wavenumbers are with the slab held still, so by the reduced mass the stretch of a bond to one of its atoms is too low, by up to about half where that atom is much the lighter. The layer is held still too, so the stretch of a heavy atom's bond to one of its light atoms can be several times too low. The layer's copies are spectators, and whatever the equation names is added to them. Every structure has that same count, which stay whole on the slab but are arranged anew, and its energy is taken against the layer alone, as its own search arranged it, which needn't be the lowest way. What is added can squeeze the spectators into the rest of a small cell, which can cost more than on a wide face at this coverage. Only a metal atom that is added, bare or in a complex, may bond to spectators, and not if one of its ligands is their like. Any other bond to one counts as another species, and so as another step. Whether such a layer would form, or last at a process's temperature, isn't tested here.", "the_layer_alone_in_rev-vdW-DF2": {"copies_by_their_bonds": {"C to 1 Ru (×5)": 2}}, "known_errors": ["Against 9 binding energies of H, O and small molecules on Ru, Rh and Ir, derived from measurements, the mean absolute error was 0.33 eV (29% of the mean size) in rev-vdW-DF2, 0.49 (43%) in r²SCAN+rVV10, 0.33 (29%) in optB88-vdW and 0.29 (25%) in RPBE. In rev-vdW-DF2, all of them were too strong. RPBE's error is mostly that of NH₃ and two alkanes, which it binds too weakly or not at all. In rev-vdW-DF2, 7 differences between them of over 0.2 eV (0.61 on average) were 25% off, and 100% had the right sign. So rev-vdW-DF2 missed our pass mark (0.2 eV and 25%, with differences under 50% off and 85% right in sign). Trends between faces are barely tested. No measured case had a halogen, a precursor or a large ligand, or was on Mo or a compound.", "That check is of clean faces. Among spectators only two values were checked, water's binding among O on Ru and CO's barrier to burning among O on Rh (with 0.44 of a layer, against the measured 0.5), and the mean absolute error was 0.18 eV (20% of the mean size) in rev-vdW-DF2, 0.33 (37%) in r²SCAN+rVV10, 0.18 (21%) in optB88-vdW and 0.27 (30%) in RPBE. These are too few for a pass.", "A lower arrangement may exist. A fragment that is no step's reactant has seldom had such a start.", "Of 161 random states and tops on covered faces, a search twice as long from another seed found one lower by over 0.1 eV for 29 (18%), by 1.12 eV at most, and only a higher one for 25. It found one for 1 of the 2 that had none.", "In 14 random cases with no spin in the narrower cells, VASP's r²SCAN+rVV10 gave the saddles' heights over their two ends within 0.008 eV of this program's on average (1.0% of their mean size), and 0.04 eV at worst."], "search": "The learned potential PET-MAD relaxed 73 starts, and then 48 changes to the lowest. Another learned potential relaxed the lowest again. DFT relaxed 4 of the proposed structures.", "reaction": "2 H2O(g) + CH4(g) → HCOO* + 3.5 H2(g)", "its_energy_eV": {"covered": {"rev-vdW-DF2": 0.59, "r²SCAN+rVV10": 0.65, "optB88-vdW": 0.42, "RPBE": 1.58, "range": "1.16 eV, 143% of their mean size (0.23 eV without RPBE)", "signs": "agree"}, "clean": {"rev-vdW-DF2": 0.67, "r²SCAN+rVV10": 0.73, "optB88-vdW": 0.54, "RPBE": 1.57}}, "rise_from_the_clean_face_eV": {"rev-vdW-DF2": -0.08, "r²SCAN+rVV10": -0.08, "optB88-vdW": -0.12, "RPBE": 0.01, "range": "0.13 eV, of values near zero (0.04 eV without RPBE)", "signs": "too near zero to tell"}, "in_rev-vdW-DF2": {"bonded": "O to 1 Ru (×2)", "bonded_on_the_clean_face": "O to 1 Ru (×2)", "bonds_to_the_slab_Å": {"O1–Ru(s)": [2.14], "O4–Ru(s)": [2.14]}, "own_bonds_Å": {"O1–C2": 1.27, "C2–H3": 1.11, "C2–O4": 1.26}, "bader_charge_e": -0.65, "bader_charges_e": {"O1": -1.14, "C2": 1.56, "H3": 0.05, "O4": -1.13}, "work_function_eV": {"the_layer_alone": 3.92, "with_it": 3.83}, "wavenumbers_cm-1": "94 121 140 291 320 326 742 948 1293 1324 1501 2918", "to_the_nearest_spectators_Å": ["O1–H(l) 2.37", "C2–H(l) 2.89"], "structure_Å": "O1 0.00 0.00 2.09; C2 1.14 -0.01 2.66; H3 1.13 -0.04 3.76; O4 2.27 0.00 2.10; Ru(s) -0.21 -0.02 -0.04; Ru(s) 2.49 -0.02 -0.03; H(l) -2.25 -0.63 2.49; H(l) 1.18 2.85 2.29"}, "notes": ["Some of the clean face's values are from a cell of another width."], "run_times": ["a search for a fragment's layers with the learned potential PET-MAD (208 atoms): 3,954 s on 16 vCPUs (AMD EPYC).", "anneals by molecular dynamics, and relaxations with a learned potential, and not DFT (136 atoms): 114 s on one shared H100.", "relaxations with a learned potential, and not DFT, 2 runs (136 to 140 atoms): 2 to 3 s each on one shared H100.", "rev-vdW-DF2 relaxation of a slab in our DFT code, 8 runs (136 to 140 atoms): 252 to 1,178 s each on 16 vCPUs (AMD EPYC, Intel Xeon).", "rev-vdW-DF2 single point on a slab in our DFT code, with a search for lower electronic states, 3 runs (136 to 140 atoms): 80 to 973 s each on 16 vCPUs (AMD EPYC).", "a search for a fragment's poses with the learned potential PET-MAD (104 atoms): 648 s on 16 vCPUs (AMD EPYC).", "a search for a fragment's poses among spectators with the learned potential PET-MAD (140 atoms): 946 s on 16 vCPUs (Intel Xeon).", "r²SCAN+rVV10 single point on a slab in our DFT code, with a search for lower electronic states, 2 runs (136 to 140 atoms): 437 to 1,016 s each on 16 vCPUs (AMD EPYC, Intel Xeon).", "optB88-vdW single point on a slab in our DFT code, with a search for lower electronic states, 2 runs (136 to 140 atoms): 120 to 146 s each on 16 vCPUs (AMD EPYC).", "RPBE single point on a slab in our DFT code, with a search for lower electronic states, 2 runs (136 to 140 atoms): 93 to 109 s each on 16 vCPUs (AMD EPYC).", "rev-vdW-DF2 force constants of an adsorbate by finite differences in our DFT code (140 atoms): 1,131 s on 16 vCPUs (AMD EPYC)."]}